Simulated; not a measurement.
{"formula": "LiCa2BiSe4", "space_group": "P2/m", "property": "band gap", "method": {"name": "HSE06, without phonons or spin–orbit coupling, but for the values that name the coupling", "program": "dft", "known_error": "In our tests on 56 compounds of Tl, Pb or Bi, HSE06 without spin–orbit coupling missed the measured gap by 0.5 eV on average, and was usually too wide."}, "notes": ["The change that spin–orbit coupling makes to the gap is from HSE06 made self-consistent with it.", "In our tests on 16 gaps under 4 eV, HSE06 with the coupling was 0.2 eV narrower than measured on average, and it can be 1 eV narrower in an ionic crystal.", "Coordinates of k are in the reciprocal axes of the conventional cell."], "structure": {"cell": {"a": 7.136, "b": 4.157, "c": 7.141, "beta": 108.86}, "sites": [["Li", "1a", 0, 0, 0], ["Ca", "1f", 0, 0.5, 0.5], ["Ca", "1g", 0.5, 0, 0.5], ["Bi", "1e", 0.5, 0.5, 0], ["Se", "2m", 0.245, 0, 0.756], ["Se", "2n", 0.2469, 0.5, 0.2469]], "relaxed_in": "r²SCAN+rVV10", "starting_structure": "a calculated one from the Alexandria database"}, "values": {"band_gap_eV": 2.24, "gap_type": "indirect", "valence_top_at": "Γ", "conduction_bottom_at": "zone-boundary point k = (0, 0, 0.5)", "least_direct_gap_eV": 2.3, "least_direct_gap_at": "zone-boundary point k = (0, 0, 0.5)", "band_gap_with_spin_orbit_eV": 1.58, "least_direct_gap_with_spin_orbit_eV": 1.64}, "ground_state": {"method": "r²SCAN+rVV10", "program": "dft", "energy_above_hull_meV_per_atom": 49, "band_gap_eV": 1.88, "band_gap_with_spin_orbit_eV": 1.23, "magnetic_order": "none"}, "run_times": {"this_property": ["HSE06 single point with band energies (8 atoms, 54 k-points, bands at 6 k-points): 8 s on 16 vCPUs (AMD EPYC).", "HSE06 single point (8 atoms, 16 k-points): 13 s on 16 vCPUs (Intel Xeon).", "HSE06+SOC single point (8 atoms, 16 k-points): 60 s on 16 vCPUs (Intel Xeon).", "Together these used 22 vCPU-minutes."]}}